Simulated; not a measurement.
{"material": "amorphous Mg₀.₇P₀.₃O₁.₄₅ on 4H-SiC", "family": "amorphous insulators on GaN and silicon carbide", "design": {"channel": "4H-SiC", "host": "Mg", "guest": "P", "share": 0.3, "nitrogen": 0}, "what": "one periodic stack of amorphous Mg₀.₇P₀.₃O₁.₄₅ and 4H-SiC(0001), with two interfaces", "formula": "Mg32C120H24O79P14Si120", "method": "Quenched from the melt with the learned potential PET-MAD, and partly relaxed in r²SCAN with the channel's inner planes held. The barriers use this stack's line-up, HSE06 edges for the channel, and dielectric-dependent PBE0 edges for the vibrating glass. The channel is two mirrored halves, whose backs are capped with hydrogen and face each other across a gap.", "check_against_measurements": {"summary": "Barriers for holes were compared with 18 photoemission values from three groups, mostly of simple oxides on GaN. A change of insulator within one group's values was 0.63 eV off, against 1.03 eV for predicting no change, but among the metal oxides alone it was hardly better than predicting no change. Barriers for electrons failed the same check (1.6 eV off, no better than no change), and oxynitrides, the interface's own dipole and the other properties are unchecked.", "properties": {"barrier for holes": {"bar": "missed, with an error in a change of 0.63 eV, where 0.5 was allowed and predicting no change gives 1.03", "least_change_taken_as_resolved": "0.65 eV"}}, "failed": {"barrier for electrons": "an error in a change of 1.63 eV, against a bar of 0.50 and 1.60 for predicting no change"}}, "known_limit": "Against 12 measured cases on GaN and SiC, ten of this method's conduction edges were within about 0.8 eV, as often high as low. MgO's was about 3 eV too low, and that of an oxide of Al and Ti 1.5 eV too high. So a change in the barrier for electrons between insulators was no better than predicting none.", "caveats": ["By our own rule, a cell is partly crystallised if its cations' strongest Bragg peak is over half a perfect crystal's. Glassy ones have 0.15 to 0.4 of it, and some lie between.", "The hybrid's gaps of these glasses can miss those of real films by about 2 eV either way. Silica's is 9.9 eV against a measured 8.9 (Afanas'ev and Stesmans, 2000), and MgO's barriers on GaN are 2.3 eV for holes and 0.1 for electrons, against a measured 1.2 and 2.8 (Supardan and colleagues, 2019)."], "why_null": "On GaN, this method put the conduction edge about 3 eV too low for MgO, and 1.5 eV too high for an oxide of Al and Ti, so it gives no barrier for electrons for insulators like those.", "quench_ps": 13.8, "partly_crystallised": false, "strongest_bragg_peak_of_the_cations": 0.245, "barriers_ev": {"electrons": null, "holes": 2.191}, "r2scan_gap_at_one_k_point_ev": 0.024, "largest_force_left_ev_angstrom": 0.029, "structure_from_learned_potential": {"lattice_angstrom": [[9.228, 5.328, 0.0], [-9.228, 5.328, 0.0], [0.0, 0.0, 45.88]], "sites_fractional": [["Si", 0.996, 0.498, 0.5974], ["Si", 0.1638, 0.8307, 0.5978], ["Si", 0.9967, 0.9992, 0.5997], ["Si", 0.1609, 0.3346, 0.599], ["Si", 0.3304, 0.6779, 0.5991], ["Si", 0.326, 0.166, 0.5993], ["Si", 0.5029, 0.5057, 0.5957], ["Si", 0.6639, 0.8391, 0.5993], ["Si", 0.5047, 0.0192, 0.599], ["Si", 0.6703, 0.3426, 0.5957], ["Si", 0.8276, 0.6648, 0.5959], ["Si", 0.836, 0.1674, 0.5947], ["C", 0.1646, 0.6676, 0.5835], ["C", 0.3297, 0.0014, 0.5848], ["C", 0.1627, 0.1684, 0.5847], ["C", 0.3327, 0.5065, 0.5864], ["C", 0.4993, 0.8427, 0.5859], ["C", 0.4973, 0.3342, 0.584], ["C", 0.6647, 0.6729, 0.5832], ["C", 0.8313, 0.9967, 0.5833], ["C", 0.6705, 0.1756, 0.5827], ["C", 0.8337, 0.5041, 0.582], ["C", 0.9984, 0.8332, 0.585], ["C", 0.0013, 0.3357, 0.5824], ["Si", 0.1666, 0.6669, 0.5425], ["Si", 0.3325, 0.0001, 0.5431], ["Si", 0.1654, 0.1668, 0.5433], ["Si", 0.3327, 0.5013, 0.5432], ["Si", 0.4999, 0.8353, 0.5434], ["Si", 0.4991, 0.3328, 0.5425], ["Si", 0.6664, 0.6685, 0.5422], ["Si", 0.8329, 0.9985, 0.5426], ["Si", 0.6671, 0.1683, 0.5421], ["Si", 0.8336, 0.5004, 0.5417], ["Si", 0.0001, 0.8336, 0.543], ["Si", 0.0007, 0.3337, 0.5421], ["C", 0.1667, 0.5, 0.5288], ["C", 0.3333, 0.8333, 0.5288], ["C", 0.1667, 1.0, 0.5288], ["C", 0.3333, 0.3333, 0.5288], ["C", 0.5, 0.6667, 0.5288], ["C", 0.5, 0.1667, 0.5288], ["C", 0.6667, 0.5, 0.5288], ["C", 0.8333, 0.8333, 0.5288], ["C", 0.6667, 1.0, 0.5288], ["C", 0.8333, 0.3333, 0.5288], ["C", 0.0, 0.6667, 0.5288], ["C", 0.0, 0.1667, 0.5288], ["Si", 0.1667, 0.5, 0.4875], ["Si", 0.3333, 0.8333, 0.4875], ["Si", 0.1667, 1.0, 0.4875], ["Si", 0.3333, 0.3333, 0.4875], ["Si", 0.5, 0.6667, 0.4875], ["Si", 0.5, 0.1667, 0.4875], ["Si", 0.6667, 0.5, 0.4875], ["Si", 0.8333, 0.8333, 0.4875], ["Si", 0.6667, 1.0, 0.4875], ["Si", 0.8333, 0.3333, 0.4875], ["Si", 0.0, 0.6667, 0.4875], ["Si", 0.0, 0.1667, 0.4875], ["C", 0.1667, 0.6667, 0.4738], ["C", 0.3333, 0.0, 0.4738], ["C", 0.1667, 0.1667, 0.4738], ["C", 0.3333, 0.5, 0.4738], ["C", 0.5, 0.8333, 0.4738], ["C", 0.5, 0.3333, 0.4738], ["C", 0.6667, 0.6667, 0.4738], ["C", 0.8333, 0.0, 0.4738], ["C", 0.6667, 0.1667, 0.4738], ["C", 0.8333, 0.5, 0.4738], ["C", 0.0, 0.8333, 0.4738], ["C", 0.0, 0.3333, 0.4738], ["Si", 0.1667, 0.6667, 0.4327], ["Si", 0.3333, 0.0, 0.4327], ["Si", 0.1667, 0.1667, 0.4327], ["Si", 0.3333, 0.5, 0.4327], ["Si", 0.5, 0.8333, 0.4327], ["Si", 0.5, 0.3333, 0.4327], ["Si", 0.6667, 0.6667, 0.4327], ["Si", 0.8333, 0.0, 0.4327], ["Si", 0.6667, 0.1667, 0.4327], ["Si", 0.8333, 0.5, 0.4327], ["Si", 0.0, 0.8333, 0.4327], ["Si", 0.0, 0.3333, 0.4327], ["C", 1.0, 0.5, 0.4191], ["C", 0.1667, 0.8333, 0.4191], ["C", 0.0, 0.0, 0.4191], ["C", 0.1667, 0.3333, 0.4191], ["C", 0.3333, 0.6667, 0.4191], ["C", 0.3333, 0.1667, 0.4191], ["C", 0.5, 0.5, 0.4191], ["C", 0.6667, 0.8333, 0.4191], ["C", 0.5, 1.0, 0.4191], ["C", 0.6667, 0.3333, 0.4191], ["C", 0.8333, 0.6667, 0.4191], ["C", 0.8333, 0.1667, 0.4191], ["Si", 1.0, 0.5, 0.3778], ["Si", 0.1667, 0.8333, 0.3778], ["Si", 0.0, 0.0, 0.3778], ["Si", 0.1667, 0.3333, 0.3778], ["Si", 0.3333, 0.6667, 0.3778], ["Si", 0.3333, 0.1667, 0.3778], ["Si", 0.5, 0.5, 0.3778], ["Si", 0.6667, 0.8333, 0.3778], ["Si", 0.5, 1.0, 0.3778], ["Si", 0.6667, 0.3333, 0.3778], ["Si", 0.8333, 0.6667, 0.3778], ["Si", 0.8333, 0.1667, 0.3778], ["C", 0.1667, 0.6667, 0.364], ["C", 0.3333, 0.0, 0.364], ["C", 0.1667, 0.1667, 0.364], ["C", 0.3333, 0.5, 0.364], ["C", 0.5, 0.8333, 0.364], ["C", 0.5, 0.3333, 0.364], ["C", 0.6667, 0.6667, 0.364], ["C", 0.8333, 0.0, 0.364], ["C", 0.6667, 0.1667, 0.364], ["C", 0.8333, 0.5, 0.364], ["C", 0.0, 0.8333, 0.364], ["C", 0.0, 0.3333, 0.364], ["H", 0.1667, 0.6667, 0.3407], ["H", 0.3333, 0.0, 0.3407], ["H", 0.1667, 0.1667, 0.3407], ["H", 0.3333, 0.5, 0.3407], ["H", 0.5, 0.8333, 0.3407], ["H", 0.5, 0.3333, 0.3407], ["H", 0.6667, 0.6667, 0.3407], ["H", 0.8333, 0.0, 0.3407], ["H", 0.6667, 0.1667, 0.3407], ["H", 0.8333, 0.5, 0.3407], ["H", 0.0, 0.8333, 0.3407], ["H", 0.0, 0.3333, 0.3407], ["Si", 0.9988, 0.5005, 0.9995], ["Si", 0.1681, 0.8376, 0.0024], ["Si", 0.0062, 0.0012, 0.001], ["Si", 0.1699, 0.3372, 0.9998], ["Si", 0.3381, 0.6689, 0.0002], ["Si", 0.3316, 0.1634, 0.0021], ["Si", 0.5001, 0.4977, 0.9988], ["Si", 0.6665, 0.8341, 0.9983], ["Si", 0.5017, 0.0007, 0.9998], ["Si", 0.6666, 0.3337, 0.9988], ["Si", 0.8351, 0.6659, 0.9983], ["Si", 0.8394, 0.1728, 0.9989], ["C", 0.1679, 0.6685, 0.0132], ["C", 0.3349, 0.0004, 0.0152], ["C", 0.1682, 0.1681, 0.0148], ["C", 0.3369, 0.5022, 0.0142], ["C", 0.5026, 0.8348, 0.0144], ["C", 0.4988, 0.3312, 0.0135], ["C", 0.6675, 0.6671, 0.0126], ["C", 0.8366, 0.0014, 0.0122], ["C", 0.6697, 0.1687, 0.0135], ["C", 0.833, 0.4994, 0.0139], ["C", 0.0002, 0.8334, 0.0146], ["C", 0.0024, 0.3369, 0.0141], ["Si", 0.1667, 0.6667, 0.0546], ["Si", 0.334, 0.0001, 0.0555], ["Si", 0.1668, 0.1671, 0.0552], ["Si", 0.3344, 0.5006, 0.0546], ["Si", 0.5008, 0.8335, 0.0547], ["Si", 0.5, 0.3332, 0.0546], ["Si", 0.6665, 0.6668, 0.0539], ["Si", 0.8335, 0.0001, 0.054], ["Si", 0.6677, 0.1674, 0.0542], ["Si", 0.833, 0.4995, 0.0544], ["Si", 0.9994, 0.8329, 0.0551], ["Si", 0.9999, 0.3339, 0.0546], ["C", 0.1667, 0.5, 0.0685], ["C", 0.3333, 0.8333, 0.0685], ["C", 0.1667, 1.0, 0.0685], ["C", 0.3333, 0.3333, 0.0685], ["C", 0.5, 0.6667, 0.0685], ["C", 0.5, 0.1667, 0.0685], ["C", 0.6667, 0.5, 0.0685], ["C", 0.8333, 0.8333, 0.0685], ["C", 0.6667, 1.0, 0.0685], ["C", 0.8333, 0.3333, 0.0685], ["C", 0.0, 0.6667, 0.0685], ["C", 0.0, 0.1667, 0.0685], ["Si", 0.1667, 0.5, 0.1098], ["Si", 0.3333, 0.8333, 0.1098], ["Si", 0.1667, 1.0, 0.1098], ["Si", 0.3333, 0.3333, 0.1098], ["Si", 0.5, 0.6667, 0.1098], ["Si", 0.5, 0.1667, 0.1098], ["Si", 0.6667, 0.5, 0.1098], ["Si", 0.8333, 0.8333, 0.1098], ["Si", 0.6667, 1.0, 0.1098], ["Si", 0.8333, 0.3333, 0.1098], ["Si", 0.0, 0.6667, 0.1098], ["Si", 0.0, 0.1667, 0.1098], ["C", 0.1667, 0.6667, 0.1235], ["C", 0.3333, 0.0, 0.1235], ["C", 0.1667, 0.1667, 0.1235], ["C", 0.3333, 0.5, 0.1235], ["C", 0.5, 0.8333, 0.1235], ["C", 0.5, 0.3333, 0.1235], ["C", 0.6667, 0.6667, 0.1235], ["C", 0.8333, 0.0, 0.1235], ["C", 0.6667, 0.1667, 0.1235], ["C", 0.8333, 0.5, 0.1235], ["C", 0.0, 0.8333, 0.1235], ["C", 0.0, 0.3333, 0.1235], ["Si", 0.1667, 0.6667, 0.1646], ["Si", 0.3333, 0.0, 0.1646], ["Si", 0.1667, 0.1667, 0.1646], ["Si", 0.3333, 0.5, 0.1646], ["Si", 0.5, 0.8333, 0.1646], ["Si", 0.5, 0.3333, 0.1646], ["Si", 0.6667, 0.6667, 0.1646], ["Si", 0.8333, 0.0, 0.1646], ["Si", 0.6667, 0.1667, 0.1646], ["Si", 0.8333, 0.5, 0.1646], ["Si", 0.0, 0.8333, 0.1646], ["Si", 0.0, 0.3333, 0.1646], ["C", 1.0, 0.5, 0.1782], ["C", 0.1667, 0.8333, 0.1782], ["C", 0.0, 0.0, 0.1782], ["C", 0.1667, 0.3333, 0.1782], ["C", 0.3333, 0.6667, 0.1782], ["C", 0.3333, 0.1667, 0.1782], ["C", 0.5, 0.5, 0.1782], ["C", 0.6667, 0.8333, 0.1782], ["C", 0.5, 1.0, 0.1782], ["C", 0.6667, 0.3333, 0.1782], ["C", 0.8333, 0.6667, 0.1782], ["C", 0.8333, 0.1667, 0.1782], ["Si", 1.0, 0.5, 0.2195], ["Si", 0.1667, 0.8333, 0.2195], ["Si", 0.0, 0.0, 0.2195], ["Si", 0.1667, 0.3333, 0.2195], ["Si", 0.3333, 0.6667, 0.2195], ["Si", 0.3333, 0.1667, 0.2195], ["Si", 0.5, 0.5, 0.2195], ["Si", 0.6667, 0.8333, 0.2195], ["Si", 0.5, 1.0, 0.2195], ["Si", 0.6667, 0.3333, 0.2195], ["Si", 0.8333, 0.6667, 0.2195], ["Si", 0.8333, 0.1667, 0.2195], ["C", 0.1667, 0.6667, 0.2333], ["C", 0.3333, 0.0, 0.2333], ["C", 0.1667, 0.1667, 0.2333], ["C", 0.3333, 0.5, 0.2333], ["C", 0.5, 0.8333, 0.2333], ["C", 0.5, 0.3333, 0.2333], ["C", 0.6667, 0.6667, 0.2333], ["C", 0.8333, 0.0, 0.2333], ["C", 0.6667, 0.1667, 0.2333], ["C", 0.8333, 0.5, 0.2333], ["C", 0.0, 0.8333, 0.2333], ["C", 0.0, 0.3333, 0.2333], ["H", 0.1667, 0.6667, 0.2566], ["H", 0.3333, 0.0, 0.2566], ["H", 0.1667, 0.1667, 0.2566], ["H", 0.3333, 0.5, 0.2566], ["H", 0.5, 0.8333, 0.2566], ["H", 0.5, 0.3333, 0.2566], ["H", 0.6667, 0.6667, 0.2566], ["H", 0.8333, 0.0, 0.2566], ["H", 0.6667, 0.1667, 0.2566], ["H", 0.8333, 0.5, 0.2566], ["H", 0.0, 0.8333, 0.2566], ["H", 0.0, 0.3333, 0.2566], ["Mg", 0.4086, 0.1503, 0.736], ["O", 0.2155, 0.1414, 0.7178], ["O", 0.1759, 0.8585, 0.9657], ["O", 0.3457, 0.9369, 0.7391], ["P", 0.8295, 0.116, 0.7551], ["O", 0.0158, 0.7051, 0.8227], ["O", 0.0345, 0.2026, 0.9074], ["O", 0.8459, 0.1787, 0.9636], ["O", 0.6961, 0.6239, 0.9031], ["O", 0.4853, 0.6718, 0.902], ["P", 0.6256, 0.6952, 0.8854], ["Mg", 0.9379, 0.1163, 0.6595], ["O", 0.1567, 0.0988, 0.8769], ["O", 0.728, 0.8576, 0.8806], ["Mg", 0.3416, 0.564, 0.8662], ["O", 0.6947, 0.0403, 0.736], ["Mg", 0.9948, 0.6371, 0.7086], ["O", 0.1599, 0.3366, 0.635], ["Mg", 0.8935, 0.7973, 0.6632], ["O", 0.5003, 0.0017, 0.9654], ["O", 0.319, 0.7011, 0.6358], ["O", 0.4924, 0.2437, 0.8184], ["O", 0.6264, 0.3181, 0.9058], ["Mg", 0.0275, 0.9547, 0.7249], ["O", 0.3202, 0.1791, 0.7763], ["Mg", 0.4783, 0.3162, 0.9388], ["O", 0.6853, 0.3741, 0.6327], ["O", 0.7192, 0.5758, 0.6773], ["O", 0.2452, 0.3619, 0.6906], ["O", 0.6592, 0.3445, 0.9638], ["Mg", 0.1141, 0.1946, 0.8374], ["O", 0.5174, 0.3507, 0.6683], ["Mg", 0.94, 0.2835, 0.8111], ["O", 0.8128, 0.4569, 0.7213], ["P", 0.5881, 0.1623, 0.8942], ["Mg", 0.8027, 0.4239, 0.763], ["O", 0.1692, 0.3362, 0.9658], ["O", 0.002, 0.8132, 0.6973], ["O", 0.3883, 0.7012, 0.8338], ["Mg", 0.836, 0.0791, 0.8825], ["O", 0.0388, 0.0272, 0.8104], ["O", 0.6427, 0.0098, 0.6742], ["O", 0.9016, 0.2691, 0.6805], ["Mg", 0.3069, 0.4755, 0.7798], ["O", 0.1425, 0.3292, 0.8038], ["O", 0.8102, 0.9169, 0.679], ["Mg", 0.5034, 0.9514, 0.7091], ["O", 0.4321, 0.0621, 0.9038], ["O", 0.1085, 0.9032, 0.7597], ["O", 0.3406, 0.8938, 0.6747], ["Mg", 0.3316, 0.3415, 0.6543], ["O", 0.0013, 0.5065, 0.9637], ["Mg", 0.7221, 0.1977, 0.6535], ["O", 0.1352, 0.5218, 0.9153], ["O", 0.8947, 0.4413, 0.8058], ["Mg", 0.1364, 0.9181, 0.8071], ["O", 0.0417, 0.9999, 0.9654], ["P", 0.2786, 0.3098, 0.7191], ["P", 0.0842, 0.5982, 0.8935], ["Mg", 0.8343, 0.9763, 0.8172], ["O", 0.7964, 0.6419, 0.6311], ["O", 0.157, 0.7577, 0.905], ["O", 0.3167, 0.1669, 0.6346], ["O", 0.4727, 0.439, 0.7932], ["Mg", 0.1203, 0.1679, 0.7758], ["O", 0.1213, 0.6817, 0.7431], ["Mg", 0.666, 0.0208, 0.9459], ["O", 0.8093, 0.0969, 0.7884], ["O", 0.5302, 0.9364, 0.809], ["O", 0.2241, 0.3522, 0.8694], ["O", 0.4959, 0.4891, 0.9635], ["Mg", 0.1881, 0.6867, 0.9451], ["O", 0.5817, 0.2982, 0.7666], ["Mg", 0.6313, 0.5917, 0.8167], ["P", 0.4992, 0.782, 0.808], ["P", 0.2057, 0.8312, 0.7564], ["O", 0.9078, 0.1466, 0.8444], ["O", 0.3398, 0.6714, 0.9649], ["O", 0.1597, 0.8124, 0.6347], ["P", 0.8746, 0.5712, 0.8141], ["O", 0.6477, 0.8309, 0.6357], ["O", 0.1427, 0.6368, 0.677], ["Mg", 0.7306, 0.4878, 0.8795], ["O", 0.2726, 0.9355, 0.8427], ["Mg", 0.2197, 0.7387, 0.8294], ["O", 0.9873, 0.9866, 0.6349], ["O", 0.3156, 0.139, 0.9655], ["Mg", 0.6216, 0.4095, 0.7065], ["O", 0.9176, 0.5289, 0.8983], ["O", 0.8492, 0.666, 0.9641], ["O", 0.5342, 0.7573, 0.6878], ["Mg", 0.4951, 0.6531, 0.9442], ["O", 0.2166, 0.3466, 0.7459], ["O", 0.306, 0.2859, 0.9158], ["P", 0.2406, 0.7612, 0.6568], ["O", 0.9448, 0.0715, 0.7473], ["O", 0.5518, 0.1718, 0.7034], ["Mg", 0.8265, 0.5026, 0.9418], ["Mg", 0.2422, 0.9656, 0.8829], ["O", 0.5574, 0.5993, 0.8579], ["O", 0.6479, 0.7865, 0.8132], ["Mg", 0.7797, 0.256, 0.7129], ["Mg", 0.0294, 0.3315, 0.9399], ["O", 0.6142, 0.167, 0.8618], ["P", 0.6444, 0.485, 0.6501], ["O", 0.7979, 0.5937, 0.788], ["O", 0.7651, 0.5352, 0.8393], ["O", 0.4405, 0.3673, 0.7249], ["P", 0.1844, 0.2366, 0.8938], ["O", 0.8373, 0.155, 0.629], ["O", 0.9902, 0.4892, 0.6316], ["O", 0.246, 0.8242, 0.7885], ["O", 0.6956, 0.1166, 0.9081], ["O", 0.5249, 0.0731, 0.6323], ["Mg", 0.4241, 0.1132, 0.6639], ["Mg", 0.4753, 0.0605, 0.83], ["P", 0.4692, 0.2917, 0.7889], ["O", 0.8847, 0.2811, 0.7516], ["O", 0.5223, 0.5075, 0.6325], ["O", 0.1392, 0.5911, 0.8633], ["P", 0.653, 0.8727, 0.6699], ["Mg", 0.0718, 0.4299, 0.6624], ["O", 0.4267, 0.6868, 0.7816], ["P", 0.174, 0.0002, 0.9488], ["O", 0.6539, 0.8375, 0.9629]]}, "structure_after_r2scan": {"lattice_angstrom": [[9.228, 5.328, 0.0], [-9.228, 5.328, 0.0], [0.0, 0.0, 45.88]], "sites_fractional": [["Si", 0.9929, 0.4946, 0.5969], ["Si", 0.1628, 0.8274, 0.5974], ["Si", 0.9996, 0.9985, 0.5987], ["Si", 0.1611, 0.3325, 0.5989], ["Si", 0.33, 0.6736, 0.5988], ["Si", 0.3259, 0.1621, 0.5983], ["Si", 0.5042, 0.5004, 0.5964], ["Si", 0.6643, 0.8322, 0.5982], ["Si", 0.5032, 0.0115, 0.5989], ["Si", 0.6681, 0.3378, 0.5954], ["Si", 0.8337, 0.6679, 0.5963], ["Si", 0.8322, 0.1628, 0.5959], ["C", 0.1632, 0.6633, 0.5834], ["C", 0.3296, 0.997, 0.5845], ["C", 0.1634, 0.1674, 0.584], ["C", 0.3337, 0.5034, 0.5868], ["C", 0.4987, 0.8378, 0.5853], ["C", 0.496, 0.3302, 0.5834], ["C", 0.6643, 0.667, 0.583], ["C", 0.8313, 0.9943, 0.5833], ["C", 0.6681, 0.1708, 0.583], ["C", 0.8315, 0.5009, 0.5819], ["C", 0.0017, 0.8339, 0.5836], ["C", 0.9985, 0.3299, 0.5827], ["Si", 0.1664, 0.6664, 0.5426], ["Si", 0.3327, 0.9994, 0.5431], ["Si", 0.1658, 0.1669, 0.543], ["Si", 0.3335, 0.501, 0.5435], ["Si", 0.4999, 0.8346, 0.5434], ["Si", 0.4992, 0.3326, 0.5424], ["Si", 0.6665, 0.6671, 0.5423], ["Si", 0.8333, 0.9988, 0.5426], ["Si", 0.6671, 0.1677, 0.5423], ["Si", 0.8334, 0.5003, 0.5419], ["Si", 0.001, 0.8341, 0.5427], ["Si", 0.0001, 0.3329, 0.5423], ["C", 0.1667, 0.5, 0.5288], ["C", 0.3333, 0.8333, 0.5288], ["C", 0.1667, 1.0, 0.5288], ["C", 0.3333, 0.3333, 0.5288], ["C", 0.5, 0.6667, 0.5288], ["C", 0.5, 0.1667, 0.5288], ["C", 0.6667, 0.5, 0.5288], ["C", 0.8333, 0.8333, 0.5288], ["C", 0.6667, 1.0, 0.5288], ["C", 0.8333, 0.3333, 0.5288], ["C", 0.0, 0.6667, 0.5288], ["C", 0.0, 0.1667, 0.5288], ["Si", 0.1667, 0.5, 0.4875], ["Si", 0.3333, 0.8333, 0.4875], ["Si", 0.1667, 1.0, 0.4875], ["Si", 0.3333, 0.3333, 0.4875], ["Si", 0.5, 0.6667, 0.4875], ["Si", 0.5, 0.1667, 0.4875], ["Si", 0.6667, 0.5, 0.4875], ["Si", 0.8333, 0.8333, 0.4875], ["Si", 0.6667, 1.0, 0.4875], ["Si", 0.8333, 0.3333, 0.4875], ["Si", 0.0, 0.6667, 0.4875], ["Si", 0.0, 0.1667, 0.4875], ["C", 0.1667, 0.6667, 0.4738], ["C", 0.3333, 0.0, 0.4738], ["C", 0.1667, 0.1667, 0.4738], ["C", 0.3333, 0.5, 0.4738], ["C", 0.5, 0.8333, 0.4738], ["C", 0.5, 0.3333, 0.4738], ["C", 0.6667, 0.6667, 0.4738], ["C", 0.8333, 0.0, 0.4738], ["C", 0.6667, 0.1667, 0.4738], ["C", 0.8333, 0.5, 0.4738], ["C", 0.0, 0.8333, 0.4738], ["C", 0.0, 0.3333, 0.4738], ["Si", 0.1667, 0.6667, 0.4327], ["Si", 0.3333, 0.0, 0.4327], ["Si", 0.1667, 0.1667, 0.4327], ["Si", 0.3333, 0.5, 0.4327], ["Si", 0.5, 0.8333, 0.4327], ["Si", 0.5, 0.3333, 0.4327], ["Si", 0.6667, 0.6667, 0.4327], ["Si", 0.8333, 0.0, 0.4327], ["Si", 0.6667, 0.1667, 0.4327], ["Si", 0.8333, 0.5, 0.4327], ["Si", 0.0, 0.8333, 0.4327], ["Si", 0.0, 0.3333, 0.4327], ["C", 1.0, 0.5, 0.4191], ["C", 0.1667, 0.8333, 0.4191], ["C", 0.0, 0.0, 0.4191], ["C", 0.1667, 0.3333, 0.4191], ["C", 0.3333, 0.6667, 0.4191], ["C", 0.3333, 0.1667, 0.4191], ["C", 0.5, 0.5, 0.4191], ["C", 0.6667, 0.8333, 0.4191], ["C", 0.5, 1.0, 0.4191], ["C", 0.6667, 0.3333, 0.4191], ["C", 0.8333, 0.6667, 0.4191], ["C", 0.8333, 0.1667, 0.4191], ["Si", 1.0, 0.5, 0.3778], ["Si", 0.1667, 0.8333, 0.3778], ["Si", 0.0, 0.0, 0.3778], ["Si", 0.1667, 0.3333, 0.3778], ["Si", 0.3333, 0.6667, 0.3778], ["Si", 0.3333, 0.1667, 0.3778], ["Si", 0.5, 0.5, 0.3778], ["Si", 0.6667, 0.8333, 0.3778], ["Si", 0.5, 1.0, 0.3778], ["Si", 0.6667, 0.3333, 0.3778], ["Si", 0.8333, 0.6667, 0.3778], ["Si", 0.8333, 0.1667, 0.3778], ["C", 0.1667, 0.6667, 0.364], ["C", 0.3333, 0.0, 0.364], ["C", 0.1667, 0.1667, 0.364], ["C", 0.3333, 0.5, 0.364], ["C", 0.5, 0.8333, 0.364], ["C", 0.5, 0.3333, 0.364], ["C", 0.6667, 0.6667, 0.364], ["C", 0.8333, 0.0, 0.364], ["C", 0.6667, 0.1667, 0.364], ["C", 0.8333, 0.5, 0.364], ["C", 0.0, 0.8333, 0.364], ["C", 0.0, 0.3333, 0.364], ["H", 0.1667, 0.6667, 0.3407], ["H", 0.3333, 0.0, 0.3407], ["H", 0.1667, 0.1667, 0.3407], ["H", 0.3333, 0.5, 0.3407], ["H", 0.5, 0.8333, 0.3407], ["H", 0.5, 0.3333, 0.3407], ["H", 0.6667, 0.6667, 0.3407], ["H", 0.8333, 0.0, 0.3407], ["H", 0.6667, 0.1667, 0.3407], ["H", 0.8333, 0.5, 0.3407], ["H", 0.0, 0.8333, 0.3407], ["H", 0.0, 0.3333, 0.3407], ["Si", 0.999, 0.5016, 0.9986], ["Si", 0.1685, 0.8357, 0.0021], ["Si", 0.0069, 0.0006, 0.0004], ["Si", 0.1705, 0.3363, 0.9992], ["Si", 0.3365, 0.6683, 0.9999], ["Si", 0.332, 0.1625, 0.0017], ["Si", 0.4997, 0.4956, 0.9989], ["Si", 0.6668, 0.8323, 0.9984], ["Si", 0.5019, 0.0013, 0.9993], ["Si", 0.6679, 0.3357, 0.9982], ["Si", 0.8364, 0.6685, 0.9981], ["Si", 0.8394, 0.1719, 0.9983], ["C", 0.1669, 0.6668, 0.0131], ["C", 0.3347, 0.9988, 0.015], ["C", 0.1679, 0.1673, 0.0144], ["C", 0.3355, 0.5008, 0.0139], ["C", 0.5016, 0.8331, 0.0142], ["C", 0.4985, 0.3294, 0.0135], ["C", 0.666, 0.6646, 0.0128], ["C", 0.8363, 0.9998, 0.0118], ["C", 0.6695, 0.1684, 0.013], ["C", 0.8326, 0.4993, 0.0137], ["C", 0.0003, 0.8326, 0.0145], ["C", 0.001, 0.336, 0.0135], ["Si", 0.1668, 0.6666, 0.0546], ["Si", 0.3343, 0.0001, 0.0554], ["Si", 0.1671, 0.1674, 0.055], ["Si", 0.3344, 0.5007, 0.0545], ["Si", 0.5008, 0.8337, 0.0546], ["Si", 0.5001, 0.333, 0.0546], ["Si", 0.6668, 0.6668, 0.0541], ["Si", 0.834, 0.0002, 0.0539], ["Si", 0.668, 0.1678, 0.0541], ["Si", 0.8335, 0.5001, 0.0544], ["Si", 0.9997, 0.8332, 0.055], ["Si", 0.0003, 0.3342, 0.0543], ["C", 0.1667, 0.5, 0.0685], ["C", 0.3333, 0.8333, 0.0685], ["C", 0.1667, 1.0, 0.0685], ["C", 0.3333, 0.3333, 0.0685], ["C", 0.5, 0.6667, 0.0685], ["C", 0.5, 0.1667, 0.0685], ["C", 0.6667, 0.5, 0.0685], ["C", 0.8333, 0.8333, 0.0685], ["C", 0.6667, 1.0, 0.0685], ["C", 0.8333, 0.3333, 0.0685], ["C", 0.0, 0.6667, 0.0685], ["C", 0.0, 0.1667, 0.0685], ["Si", 0.1667, 0.5, 0.1098], ["Si", 0.3333, 0.8333, 0.1098], ["Si", 0.1667, 1.0, 0.1098], ["Si", 0.3333, 0.3333, 0.1098], ["Si", 0.5, 0.6667, 0.1098], ["Si", 0.5, 0.1667, 0.1098], ["Si", 0.6667, 0.5, 0.1098], ["Si", 0.8333, 0.8333, 0.1098], ["Si", 0.6667, 1.0, 0.1098], ["Si", 0.8333, 0.3333, 0.1098], ["Si", 0.0, 0.6667, 0.1098], ["Si", 0.0, 0.1667, 0.1098], ["C", 0.1667, 0.6667, 0.1235], ["C", 0.3333, 0.0, 0.1235], ["C", 0.1667, 0.1667, 0.1235], ["C", 0.3333, 0.5, 0.1235], ["C", 0.5, 0.8333, 0.1235], ["C", 0.5, 0.3333, 0.1235], ["C", 0.6667, 0.6667, 0.1235], ["C", 0.8333, 0.0, 0.1235], ["C", 0.6667, 0.1667, 0.1235], ["C", 0.8333, 0.5, 0.1235], ["C", 0.0, 0.8333, 0.1235], ["C", 0.0, 0.3333, 0.1235], ["Si", 0.1667, 0.6667, 0.1646], ["Si", 0.3333, 0.0, 0.1646], ["Si", 0.1667, 0.1667, 0.1646], ["Si", 0.3333, 0.5, 0.1646], ["Si", 0.5, 0.8333, 0.1646], ["Si", 0.5, 0.3333, 0.1646], ["Si", 0.6667, 0.6667, 0.1646], ["Si", 0.8333, 0.0, 0.1646], ["Si", 0.6667, 0.1667, 0.1646], ["Si", 0.8333, 0.5, 0.1646], ["Si", 0.0, 0.8333, 0.1646], ["Si", 0.0, 0.3333, 0.1646], ["C", 1.0, 0.5, 0.1782], ["C", 0.1667, 0.8333, 0.1782], ["C", 0.0, 0.0, 0.1782], ["C", 0.1667, 0.3333, 0.1782], ["C", 0.3333, 0.6667, 0.1782], ["C", 0.3333, 0.1667, 0.1782], ["C", 0.5, 0.5, 0.1782], ["C", 0.6667, 0.8333, 0.1782], ["C", 0.5, 1.0, 0.1782], ["C", 0.6667, 0.3333, 0.1782], ["C", 0.8333, 0.6667, 0.1782], ["C", 0.8333, 0.1667, 0.1782], ["Si", 1.0, 0.5, 0.2195], ["Si", 0.1667, 0.8333, 0.2195], ["Si", 0.0, 0.0, 0.2195], ["Si", 0.1667, 0.3333, 0.2195], ["Si", 0.3333, 0.6667, 0.2195], ["Si", 0.3333, 0.1667, 0.2195], ["Si", 0.5, 0.5, 0.2195], ["Si", 0.6667, 0.8333, 0.2195], ["Si", 0.5, 1.0, 0.2195], ["Si", 0.6667, 0.3333, 0.2195], ["Si", 0.8333, 0.6667, 0.2195], ["Si", 0.8333, 0.1667, 0.2195], ["C", 0.1667, 0.6667, 0.2333], ["C", 0.3333, 0.0, 0.2333], ["C", 0.1667, 0.1667, 0.2333], ["C", 0.3333, 0.5, 0.2333], ["C", 0.5, 0.8333, 0.2333], ["C", 0.5, 0.3333, 0.2333], ["C", 0.6667, 0.6667, 0.2333], ["C", 0.8333, 0.0, 0.2333], ["C", 0.6667, 0.1667, 0.2333], ["C", 0.8333, 0.5, 0.2333], ["C", 0.0, 0.8333, 0.2333], ["C", 0.0, 0.3333, 0.2333], ["H", 0.1667, 0.6667, 0.2566], ["H", 0.3333, 0.0, 0.2566], ["H", 0.1667, 0.1667, 0.2566], ["H", 0.3333, 0.5, 0.2566], ["H", 0.5, 0.8333, 0.2566], ["H", 0.5, 0.3333, 0.2566], ["H", 0.6667, 0.6667, 0.2566], ["H", 0.8333, 0.0, 0.2566], ["H", 0.6667, 0.1667, 0.2566], ["H", 0.8333, 0.5, 0.2566], ["H", 0.0, 0.8333, 0.2566], ["H", 0.0, 0.3333, 0.2566], ["Mg", 0.403, 0.1238, 0.7378], ["O", 0.2158, 0.1096, 0.7182], ["O", 0.175, 0.8529, 0.9653], ["O", 0.3524, 0.9166, 0.7398], ["P", 0.8253, 0.0815, 0.7562], ["O", 0.0126, 0.6636, 0.8213], ["O", 0.0311, 0.1638, 0.9084], ["O", 0.8447, 0.173, 0.9628], ["O", 0.6744, 0.5303, 0.9061], ["O", 0.4908, 0.6212, 0.9042], ["P", 0.6258, 0.6262, 0.8889], ["Mg", 0.9306, 0.0963, 0.6594], ["O", 0.1525, 0.0618, 0.8773], ["O", 0.7447, 0.7838, 0.8851], ["Mg", 0.3445, 0.5213, 0.8697], ["O", 0.6909, 0.0063, 0.737], ["Mg", 0.9897, 0.6141, 0.7096], ["O", 0.1555, 0.3315, 0.6348], ["Mg", 0.9242, 0.8026, 0.6604], ["O", 0.5016, 0.0003, 0.9648], ["O", 0.3162, 0.6956, 0.6353], ["O", 0.4919, 0.2033, 0.8192], ["O", 0.5947, 0.2367, 0.9102], ["Mg", 0.0258, 0.9267, 0.7262], ["O", 0.3133, 0.1405, 0.7778], ["Mg", 0.4849, 0.3139, 0.9385], ["O", 0.6684, 0.356, 0.6321], ["O", 0.7191, 0.5288, 0.6756], ["O", 0.235, 0.3276, 0.6929], ["O", 0.6621, 0.3502, 0.9634], ["Mg", 0.1054, 0.1458, 0.8386], ["O", 0.4896, 0.3148, 0.6705], ["Mg", 0.9302, 0.2376, 0.8154], ["O", 0.8127, 0.4339, 0.7242], ["P", 0.5747, 0.0995, 0.8941], ["Mg", 0.7939, 0.3843, 0.7658], ["O", 0.1677, 0.3328, 0.9651], ["O", 0.9978, 0.7897, 0.6972], ["O", 0.3812, 0.6546, 0.837], ["Mg", 0.8363, 0.0114, 0.8851], ["O", 0.031, 0.9831, 0.81], ["O", 0.6121, 0.9409, 0.6764], ["O", 0.8917, 0.2387, 0.681], ["Mg", 0.2997, 0.4344, 0.7833], ["O", 0.1313, 0.2841, 0.8057], ["O", 0.8129, 0.8934, 0.6765], ["Mg", 0.5086, 0.94, 0.7121], ["O", 0.4204, 0.9757, 0.8968], ["O", 0.1082, 0.8669, 0.7591], ["O", 0.3278, 0.8767, 0.6753], ["Mg", 0.3134, 0.3212, 0.6553], ["O", 0.9969, 0.5101, 0.9631], ["Mg", 0.6918, 0.1381, 0.6594], ["O", 0.1387, 0.4979, 0.915], ["O", 0.8879, 0.3958, 0.8074], ["Mg", 0.1312, 0.8765, 0.8069], ["O", 0.0427, 0.9977, 0.9647], ["P", 0.2743, 0.2774, 0.7208], ["P", 0.0674, 0.5553, 0.8933], ["Mg", 0.8273, 0.93, 0.8174], ["O", 0.8246, 0.6642, 0.6305], ["O", 0.1241, 0.7155, 0.9036], ["O", 0.3129, 0.1572, 0.6333], ["O", 0.4666, 0.3982, 0.7951], ["Mg", 0.1127, 0.1305, 0.7776], ["O", 0.1368, 0.6594, 0.7397], ["Mg", 0.6666, 0.01, 0.947], ["O", 0.8052, 0.0577, 0.7894], ["O", 0.5267, 0.8925, 0.8131], ["O", 0.2122, 0.3116, 0.8692], ["O", 0.4922, 0.4835, 0.9637], ["Mg", 0.1778, 0.672, 0.9442], ["O", 0.5726, 0.259, 0.7669], ["Mg", 0.627, 0.5442, 0.82], ["P", 0.494, 0.7372, 0.8117], ["P", 0.2107, 0.8013, 0.7561], ["O", 0.8961, 0.0888, 0.8466], ["O", 0.3355, 0.6695, 0.9645], ["O", 0.1546, 0.8039, 0.6344], ["P", 0.8696, 0.5263, 0.8163], ["O", 0.6487, 0.8164, 0.6336], ["O", 0.1316, 0.6174, 0.6752], ["Mg", 0.7068, 0.3849, 0.8786], ["O", 0.2628, 0.8953, 0.8416], ["Mg", 0.214, 0.6973, 0.8302], ["O", 0.9994, 0.9916, 0.6338], ["O", 0.3164, 0.1345, 0.9652], ["Mg", 0.6227, 0.3855, 0.7086], ["O", 0.9013, 0.4687, 0.8991], ["O", 0.8457, 0.6713, 0.9637], ["O", 0.5494, 0.6804, 0.6814], ["Mg", 0.4883, 0.6461, 0.9457], ["O", 0.2126, 0.3096, 0.7481], ["O", 0.3071, 0.2588, 0.9147], ["P", 0.2322, 0.7472, 0.6565], ["O", 0.9412, 0.0393, 0.7475], ["O", 0.5669, 0.152, 0.7006], ["Mg", 0.8195, 0.5119, 0.9398], ["Mg", 0.224, 0.9173, 0.882], ["O", 0.5522, 0.5402, 0.8607], ["O", 0.6417, 0.7393, 0.8164], ["Mg", 0.7891, 0.2413, 0.7148], ["Mg", 0.0244, 0.3066, 0.9381], ["O", 0.6211, 0.1529, 0.8626], ["P", 0.614, 0.4371, 0.6526], ["O", 0.7847, 0.544, 0.7909], ["O", 0.7682, 0.4929, 0.8426], ["O", 0.4372, 0.3362, 0.7261], ["P", 0.1799, 0.2006, 0.8942], ["O", 0.8237, 0.1414, 0.6302], ["O", 0.9779, 0.4751, 0.6307], ["O", 0.2464, 0.7864, 0.7877], ["O", 0.6835, 0.0503, 0.9055], ["O", 0.5161, 0.0506, 0.6331], ["Mg", 0.4073, 0.0893, 0.6634], ["Mg", 0.4703, 0.0204, 0.8326], ["P", 0.4627, 0.2517, 0.7905], ["O", 0.8793, 0.2462, 0.7528], ["O", 0.5202, 0.4872, 0.6334], ["O", 0.1175, 0.5482, 0.8628], ["P", 0.6498, 0.8231, 0.6688], ["Mg", 0.0488, 0.4077, 0.6611], ["O", 0.4224, 0.6462, 0.7847], ["P", 0.1754, 0.9949, 0.9488], ["O", 0.6518, 0.8292, 0.963]]}, "definitions": "The barrier for holes is the channel's valence edge less the insulator's, and that for electrons is the insulator's conduction edge less the channel's. By our own rule, the glass's valence edge passes over one filled level for every 20 anions, which in oxides usually puts it 0.2 to 0.7 eV under the highest, and with nitrogen can put it further. Its conduction edge passes over up to as many empty levels that are spread over fewer than ten atoms.", "run_times": ["r²SCAN and HSE06 on the channel's crystal (8 atoms): 8 s on 16 vCPUs (Intel Xeon).", "melt, quench and vibrations of the glass with PET-MAD, 6 runs (115 atoms): 2,301 to 2,423 s each on 4 vCPUs (AMD EPYC).", "r²SCAN relaxation of the glass in the DFT code, 6 runs (115 atoms): 158 to 1,501 s each on 16 vCPUs (Intel Xeon).", "levels of the glass in the DFT code, once with HSE06 and twice with dielectric-dependent PBE0, 6 runs (115 atoms): 297 to 558 s each on 16 vCPUs (Intel Xeon).", "melt and quench of the insulator on the channel with PET-MAD, 10 runs (293 atoms): 1,049 to 2,236 s each on 16 vCPUs (AMD EPYC).", "r²SCAN relaxation of the stack in the DFT code, 10 runs (389 atoms): 240 to 535 s each on 16 vCPUs (Intel Xeon)."]}